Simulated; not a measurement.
{"formula": "Y5GeSe4", "space_group": "I4/m", "property": "Bader charges", "method": {"name": "r²SCAN, with Bader's analysis of the density", "program": "our DFT code", "known_error": "In our tests on over 100 crystals, our DFT code's and VASP's mean charges of an element differed by 0.01 e in the median, and by about 0.3 e at most, in perchlorates, where our DFT code's match a calculation with all the electrons."}, "notes": ["A Bader charge is not an oxidation state: in a salt it's usually smaller, and in an alloy it also counts how the atoms share the space.", "Our own script averages the atoms' charges, and gives any maximum of the density on a bond between two like atoms of a non-metal or metalloid to those atoms.", "Electrons between the atoms, as in an electride, count as an atom's unless the density has a maximum there."], "structure": {"cell": {"a": 9.171, "c": 5.784}, "sites": [["Y", "2a", 0, 0, 0], ["Y", "8h", 0.2096, 0.4022, 0], ["Ge", "2b", 0, 0, 0.5], ["Se", "8h", 0.0975, 0.6973, 0]], "relaxed_in": "r²SCAN", "starting_structure": "a calculated one from the Alexandria database"}, "values": {"mean_charges_e": {"Y": 1.72, "Ge": -2.23, "Se": -1.6}, "mean_basin_volumes_Å3": {"Y": 16.1, "Ge": 34.5, "Se": 32.0}}, "ground_state": {"method": "r²SCAN", "program": "our DFT code", "energy_above_hull_meV_per_atom": 0, "magnetic_order": "none"}, "run_times": {"this_property": ["Our DFT code, r²SCAN single point with Bader charges (10 atoms, 360 k-points): 27 s on 4 vCPUs (AMD EPYC)."]}}